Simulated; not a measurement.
{"formula": "CsInP2S7", "space_group": "C2", "property": "refractive index and optical absorption", "method": {"name": "r²SCAN+rVV10 by independent particles, moved to HSE06's gap, without excitons, local fields, phonons or spin–orbit coupling", "program": "dft", "known_error": "In our tests on 54 crystals with direct gaps over 1.2 eV, it missed the refractive index measured below the gap by 3% on average, while Abbe numbers were about a quarter too high, and absorption near the edge was often only half the measured."}, "notes": ["Local fields, which are strong in a molecule or a molecular ion, would lower the index most along its bonds, and can halve the birefringence.", "The onsets share the error of HSE06's gap. In our tests on 150 semiconductors to which it gave 1 to 4 eV, HSE06 missed the measured gap by 0.3 eV on average, and was up to about 1 eV too narrow in ionic ones.", "Coordinates of k are in the reciprocal axes of the conventional cell.", "The remaining notes are on the crystal's structure and ground state.", "The gap in r²SCAN+rVV10 is typically 20 to 30% too narrow, by our tests."], "structure": {"cell": {"a": 8.836, "b": 9.897, "c": 6.597, "beta": 97.85}, "sites": [["Cs", "2a", 0, 0, 0], ["In", "2b", 0, 0.6021, 0.5], ["P", "4c", 0.195, 0.2579, 0.5875], ["S", "2b", 0, 0.1298, 0.5], ["S", "4c", 0.1332, 0.4193, 0.7453], ["S", "4c", 0.1707, 0.6398, 0.2106], ["S", "4c", 0.2015, 0.7879, 0.6627]], "relaxed_in": "r²SCAN+rVV10", "starting_structure": "a calculated one from the Open Quantum Materials Database"}, "values": {"refractive_index_at_long_wavelengths": 2.22, "electronic_permittivity": 4.91, "refractive_index_at_589_nm": 2.32, "refractive_index_at_589_nm_by_polarisation": {"perpendicular to the ab plane": 2.25, "along b": 2.33, "along a": 2.37}, "birefringence_at_long_wavelengths": 0.094, "birefringence_at_589_nm": 0.126, "abbe_number": 15, "onset_of_direct_absorption_at_1_per_μm_eV": 3.37, "onset_above_band_gap_eV": 0.22, "onset_of_direct_absorption_at_10_per_μm_eV": 3.6, "direct_absorption_at_589_nm_per_μm": 0, "efficiency_of_an_ideal_solar_cell_0.5_μm_thick_by_direct_absorption_percent": 2.2}, "ground_state": {"method": "r²SCAN+rVV10", "program": "dft", "energy_above_hull_meV_per_atom": 0, "magnetic_order": "none"}, "notes_on_the_results": {"notes": ["Every transition is moved up by 0.68 eV, which makes the least direct gap 3.16 eV, as in HSE06. That is also its band gap, to within 0.02 eV.", "The transition across r²SCAN+rVV10's least direct gap, at a point near k = (0.19, 0, −0.24), is weak: its Kane energy 2|p|²/m is 0.07 eV, as a mean over polarisations. The first transition at that point whose mean Kane energy is 1 eV or more lies 1.42 eV higher.", "Some polarisation reaches 1 per μm at 3.21 eV, and at 3.47 eV all of them do, a spread of 0.26 eV. The first polarisation lies at 45° from c and the last along c, 43° apart. In between, the strongest absorption falls back to 0.94 per μm, at 3.31 eV.", "Up to 10 eV, the mean ε₂, smoothed by 0.1 eV, has peaks of 6.5 at 5.9 eV and 7.8 at 7.9 eV.", "Sunlight (AM1.5G) offers 1.2 mA/cm² above the band gap of 3.14 eV, of which a film 500 nm thick on a mirror, with no reflection at its front, absorbs 0.9. With only the radiative loss of a perfect absorber with that gap, a film's efficiency would be 2.2%."]}, "run_times": {"this_property": ["HSE06 single point with band energies (11 atoms, 36 k-points, bands at 6 k-points): 22 s on 16 vCPUs (AMD EPYC).", "r²SCAN+rVV10 single point with independent-particle optics (11 atoms, 75 k-points, 89 bands, k·p interpolation between the k-points): 63 s on 4 vCPUs (AMD EPYC).", "r²SCAN+rVV10 single point with independent-particle optics (11 atoms, 75 k-points, 1 k-point for the optics, 20 empty bands): 39 s on 4 vCPUs (AMD EPYC).", "Together these used 13 vCPU-minutes."]}}